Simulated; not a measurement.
{"formula": "BaIn2O4", "space_group": "P2_1/c", "property": "vacancy", "of": {"defect": "Ba vacancy", "site": ["Ba", "4e", 0.0799, 0.2438, 0.4384], "charge": 0}, "method": {"name": "r²SCAN supercell, relaxed in a fixed cell", "program": "dft", "known_error": "In 25 pure metals the vacancy's energy was 0.3 eV from the measured one on average and up to 1.1 eV off, and five vacancies other than O's in compounds with a gap were 0.2 to 1.1 eV too low; no alloy or metallic compound was checked, and of magnetic compounds only two oxides, whose O vacancies were 0.3 and 0.9 eV too high."}, "notes": ["It is in a supercell of 112 atoms that repeats every 11.7 Å.", "In the compound the chemical potential of Ba is at most its element's, and wherever it is lower, the vacancy costs less by as much.", "Only the neutral defect was calculated, though in a crystal with a gap a charged one may cost less.", "An element's sites are numbered in the order in which the structure lists them.", "The remaining notes are on the crystal's structure and ground state.", "The gap of an oxide of Zn, Cd, In or tetravalent Sn in r²SCAN is often half the real one."], "caution": "Some of these results are doubtful; see the notes after them.", "values": {"formation_energy_with_its_atom_put_in_its_element_eV": 8.77, "the_same_with_no_atom_moved_eV": 10.06, "element_as": "bcc Ba (space group Im-3m)", "change_of_net_moment_muB": null}, "structure": {"cell": {"a": 10.424, "b": 5.847, "c": 14.478, "beta": 110.06}, "sites": [["Ba", "4e", 0.0799, 0.2438, 0.4384], ["Ba", "4e", 0.2461, 0.7436, 0.3092], ["In", "4e", 0.0821, 0.2433, 0.1864], ["In", "4e", 0.2729, 0.7496, 0.5701], ["In", "4e", 0.3784, 0.2457, 0.6929], ["In", "4e", 0.4445, 0.2462, 0.4462], ["O", "4e", 0.0089, 0.0175, 0.2677], ["O", "4e", 0.0914, 0.6948, 0.4463], ["O", "4e", 0.1881, 0.0419, 0.6149], ["O", "4e", 0.2155, 0.5069, 0.6543], ["O", "4e", 0.2833, 0.2025, 0.8168], ["O", "4e", 0.367, 0.5755, 0.9803], ["O", "4e", 0.419, 0.0523, 0.065], ["O", "4e", 0.4614, 0.5958, 0.1917]], "relaxed_in": "r²SCAN", "starting_structure": "a calculated one from the Materials Project"}, "ground_state": {"method": "r²SCAN", "program": "dft", "energy_above_hull_meV_per_atom": 20, "magnetic_order": "none"}, "notes_on_the_results": {"notes": ["Of the sites that DFT relaxed, the cheapest is Ba1.", "Relaxing moves the nearest atoms: 5 O by 0.07 to 0.36 Å outwards. The only distance that shortens by 0.4 Å or more, to under 3.6 Å, is Ba–O, from 3.23 to 2.82 Å.", "It has no moment. A state with 2.0 μB lies 0.07 eV lower in this cell. It was set aside, since it lies higher once each has its estimated correction for band filling. That estimate is rough for such a vacancy, so its moment is unsure. The crystal's gap in r²SCAN is 1.86 eV, and the vacancy leaves 2.0 holes in the valence band or near it. Electrons or holes crowd the band of so small a cell, and an estimate of that, 0.32 eV, has been taken off the energy. Even so, the vacancy's energy can lie 0.5 eV from a lone one's.", "Many real oxides, nitrides and halides trap a hole on one or two anions beside a cation's vacancy, and a functional without exact exchange tends to spread it. So such a vacancy's empty levels may lie much deeper in the gap, and nothing here shows that it is a shallow acceptor.", "A learned potential (PET-OMat) gave DFT its first guesses, and found no other low minimum by pushing the atoms around this vacancy. From the undistorted crystal, DFT reached the same energy. Eight further starting structures for DFT had a new bond between two of the vacancy's anions. Those gave no clearly lower form. Also relaxed: Ba2 from its first guess, 0.22 eV higher (its largest move is O's 0.23 Å); Ba1 from a starting structure with bonded anions, 0.65 eV higher (its largest move is O's 1.17 Å and its shortest new contact is O–O at 1.53 Å); Ba1 from a starting structure with bonded anions, 0.77 eV higher (its largest move is O's 1.38 Å and its shortest new contact is O–O at 1.53 Å); Ba1 from a starting structure with bonded anions, 0.90 eV higher; Ba1 from a starting structure with bonded anions, 0.99 eV higher; Ba2 from a starting structure with bonded anions, 0.99 eV higher; Ba2 from a starting structure with bonded anions, 1.13 eV higher; Ba2 from a starting structure with bonded anions, 1.24 eV higher; Ba2 from a starting structure with bonded anions, 1.39 eV higher.", "The remaining notes are on the crystal's structure and ground state.", "The crystal lies 20 meV per atom above another structure of this formula, one from OQMD in space group P2_1/m."]}, "run_times": {"this_property": ["The learned potential PET-OMat, relaxations of a supercell with a vacancy (111 atoms, 2 defect positions): 4.3 min on 16 vCPUs (AMD EPYC).", "r²SCAN relaxation in a fixed cell, 15 runs (4 k-points): from 51 s (112 atoms, 5 steps) to 2.3 min (111 atoms, spin-polarised, 5 steps) on 16 vCPUs (AMD EPYC), summing to 20 min.", "r²SCAN single point, 26 runs: from 25 s (56 atoms, 30 k-points) to 1.9 min (111 atoms, 15 k-points) on 16 vCPUs (AMD EPYC), summing to 29 min.", "r²SCAN single point (56 atoms, 8 k-points): 46 s on 4 vCPUs (AMD EPYC).", "Together these used 14 vCPU-hours.", "Its runs, timed or not, include those on the perfect crystal, but not any shared ones behind its element's energy."]}}